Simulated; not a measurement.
{"formula": "TiTa5W4", "space_group": "P4/mmm", "property": "Bader charges", "method": {"name": "r²SCAN, with Bader's analysis of the density", "program": "our DFT code", "known_error": "In our tests on over 100 crystals, our DFT code's and VASP's mean charges of an element differed by 0.01 e in the median, and by about 0.3 e at most, in perchlorates, where our DFT code's match a calculation with all the electrons."}, "notes": ["Sites are numbered by element in the order of the structure's list, and are given only where an element's atoms differ by 0.05 e or more.", "A Bader charge is not an oxidation state: in a salt it's usually smaller, and in an alloy it also counts how the atoms share the space.", "Our own script averages the atoms' charges, and gives any maximum of the density on a bond between two like atoms of a non-metal or metalloid to those atoms.", "Electrons between the atoms, as in an electride, count as an atom's unless the density has a maximum there.", "The values leave out spin–orbit coupling."], "caution": "The crystal's structure or ground state is in some doubt; see the notes after the results.", "values": {"mean_charges_e": {"Ti": 0.9, "Ta": 0.42, "W": -0.75}, "charges_of_unlike_sites_e": {"Ta1": 0.7, "Ta2": 0.0, "Ta3": 0.71, "W1": -0.8, "W2": -0.71}, "mean_basin_volumes_Å3": {"Ti": 11.8, "Ta": 16.3, "W": 19.2}}, "structure": {"cell": {"a": 3.237, "c": 16.199}, "sites": [["Ti", "1a", 0, 0, 0], ["Ta", "1d", 0.5, 0.5, 0.5], ["Ta", "2h", 0.5, 0.5, 0.1052], ["Ta", "2h", 0.5, 0.5, 0.3015], ["W", "2g", 0, 0, 0.2008], ["W", "2g", 0, 0, 0.4008]], "relaxed_in": "r²SCAN", "starting_structure": "a calculated one from the Alexandria database"}, "ground_state": {"method": "r²SCAN", "program": "our DFT code", "energy_above_hull_meV_per_atom": 33, "magnetic_order": "antiferromagnetic"}, "notes_on_the_results": {"notes": ["The remaining notes are on the crystal's structure and ground state.", "Only some starts reach its moments, and DFT often gives such a metal moments that the real one lacks, so this one's may not be real."]}, "run_times": {"this_property": ["Our DFT code, r²SCAN single point with Bader charges, 2 runs (40 atoms, 121 k-points, spin-polarised): 2.7 to 5.1 min each on 16 vCPUs (AMD EPYC)."]}}